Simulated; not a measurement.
{"formula": "Zr3Ti2Pt3", "space_group": "P6_3/mcm", "property": "magnetic moments under pressure", "method": {"name": "r²SCAN, from cells of slightly less and more volume with the shape and atoms relaxed, at 0 K", "program": "dft", "known_error": "In our tests of r²SCAN on three strongly magnetic metals, the net moment's fall with pressure was within 12% of the measured one in two of them, but three times too small in YFe₂, and in 29 crystals whose d ln m/d ln V was 1 or more, another meta-GGA found no magnetic order in half, and typically differed by a factor of two in the rest."}, "notes": ["The values leave out spin–orbit coupling."], "caution": "The crystal's structure or ground state is in some doubt; see the notes after the results.", "structure": {"cell": {"a": 8.109, "c": 5.175}, "sites": [["Zr", "6g", 0.2513, 0, 0.25], ["Ti", "4d", "1/3", "2/3", 0], ["Pt", "6g", 0.5953, 0, 0.25]], "relaxed_in": "r²SCAN", "starting_structure": "a guess, made by putting other elements into another crystal's structure, and relaxing or resizing it with learned potentials"}, "values": {"log_moment_slope_with_log_volume": 3.28, "hydrostatic_bulk_modulus_GPa": 162}, "ground_state": {"method": "r²SCAN", "program": "dft", "energy_above_hull_meV_per_atom": 0, "magnetic_order": "antiferromagnetic"}, "notes_on_the_results": {"notes": ["With 2% less and more volume (steps of 0.02 in ln V), and the shape and atoms relaxed, in the same magnetic order, the pressure changes by +3.39 and −3.10 GPa, which is a bulk modulus of 162 GPa. Each 1% of volume changes a by 0.32% and c by 0.35%.", "The integral of the spin density's size, which is 0.13 μB per atom, changes by −6.46% when squeezed and by +6.65% when stretched, so d ln m/d ln V is 3.28.", "The remaining notes are on the crystal's structure and ground state.", "DFT often gives a metal weak moments that the real one lacks, so this one's may not be real.", "In its magnetic order, a distortion shifts atoms by up to 0.01 Å, which is averaged out in the structure that is given."]}, "run_times": {"this_property": ["r²SCAN relaxation in a fixed cell, 5 runs (32 atoms, 180 k-points, spin-polarised): from 2.3 min (4 steps) to 6.3 min (3 steps) on 16 vCPUs, summing to 19 min."]}}